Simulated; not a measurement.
{"formula": "CaNiP2O7", "space_group": "P-1", "property": "electronic permittivity and Born charges", "method": {"name": "HSE06 perturbation theory, with the ions held, on the structure from r²SCAN+U (U = 2.4 eV on Ni), in its magnetic order", "program": "dft", "known_error": "In our tests of HSE06 on 15 magnetic insulators, beside four in which it gave no value or didn't finish, the electronic permittivity was typically 6% from the measured one, and no crystal's mean error was much over 10%, except in two compounds of Eu, whose values were 20 and 51% too high."}, "notes": ["The indices and the reflectance, at normal incidence, hold well below the gap and above the vibrations, and the polarisability is by Clausius and Mossotti's relation. A single permittivity is a mean over directions, and the single index and the reflectance follow from the mean electronic permittivity. The principal indices are listed lowest first, and the birefringence is their spread.", "Tensors have x along a and y in the plane of a and b, and a Born tensor is that of the atom at its site's listed position, with a row for each direction of the field. An element's sites are numbered in the structure's order.", "The structure's stability wasn't tested in HSE06.", "The remaining notes are on the crystal's structure and ground state.", "In our tests on oxides of divalent Mn or Ni, the gap in r²SCAN with a U was mostly too narrow, by up to 1.8 eV.", "r²SCAN+U can choose the wrong magnetic order, or give one to a crystal that really has none."], "caution": "The crystal's structure or ground state is in some doubt; see the notes after the results.", "values": {"electronic_permittivity": 2.86, "refractive_index": 1.69, "principal_refractive_indices": [1.678, 1.696, 1.703], "birefringence": 0.025, "reflectance_below_the_gap": 0.066, "electronic_polarisability_Å3_per_formula_unit": 11.4, "electronic_permittivity_tensor": [[2.82, 0, 0.01], [0, 2.9, 0.01], [0.01, 0.01, 2.88]], "born_charges_e": [{"site": "Ca", "mean": 2.52, "tensor": [[2.48, 0.09, -0.13], [0.09, 2.52, 0.01], [-0.24, 0.05, 2.55]]}, {"site": "Ni", "mean": 2.3, "tensor": [[2.21, 0.03, 0.05], [-0.03, 2.43, -0.1], [0.15, -0.01, 2.28]]}, {"site": "P1", "mean": 3.56, "tensor": [[3.5, -0.3, 0.15], [0.22, 3.38, -0.09], [0.13, 0.14, 3.79]]}, {"site": "P2", "mean": 3.59, "tensor": [[3.46, 0.18, 0.16], [-0.18, 3.73, 0.43], [0.07, -0.09, 3.59]]}, {"site": "O1", "mean": -1.71, "tensor": [[-1.57, 0.44, -0.37], [0.37, -1.43, 0.36], [-0.32, 0.33, -2.14]]}, {"site": "O2", "mean": -1.69, "tensor": [[-1.97, -0.3, 0.37], [-0.33, -1.71, 0.2], [0.42, 0.22, -1.38]]}, {"site": "O3", "mean": -1.6, "tensor": [[-1.16, 0.08, 0], [0.1, -2.51, -0.05], [-0.02, -0.04, -1.12]]}, {"site": "O4", "mean": -1.71, "tensor": [[-1.68, -0.74, -0.39], [-0.61, -1.87, -0.3], [-0.23, -0.15, -1.58]]}, {"site": "O5", "mean": -1.77, "tensor": [[-1.55, -0.25, -0.36], [-0.34, -1.65, -0.33], [-0.42, -0.45, -2.09]]}, {"site": "O6", "mean": -1.68, "tensor": [[-1.53, 0.25, -0.27], [0.29, -1.34, 0.22], [-0.36, 0.36, -2.17]]}, {"site": "O7", "mean": -1.81, "tensor": [[-2.17, 0.53, 0.8], [0.44, -1.54, -0.33], [0.82, -0.37, -1.73]]}]}, "structure": {"cell": {"a": 6.498, "b": 6.474, "c": 6.453, "alpha": 80.73, "beta": 83.99, "gamma": 68.14}, "sites": [["Ca", "2i", 0.2562, 0.2799, 0.4102], ["Ni", "2i", 0.2179, 0.9071, 0.8596], ["P", "2i", 0.2396, 0.7896, 0.3663], ["P", "2i", 0.3409, 0.3603, 0.8889], ["O", "2i", 0.1259, 0.9612, 0.1814], ["O", "2i", 0.1092, 0.6504, 0.473], ["O", "2i", 0.1884, 0.596, 0.9135], ["O", "2i", 0.25, 0.2212, 0.783], ["O", "2i", 0.3156, 0.8988, 0.5229], ["O", "2i", 0.4522, 0.2296, 0.0914], ["O", "2i", 0.459, 0.6075, 0.2756]], "relaxed_in": "r²SCAN+U (U = 2.4 eV on Ni)", "starting_structure": "a calculated one from the Materials Project"}, "ground_state": {"method": "r²SCAN+U", "program": "dft", "energy_above_hull_meV_per_atom": 6, "magnetic_order": "antiferromagnetic"}, "notes_on_the_results": {"notes": ["The remaining notes are on the crystal's structure and ground state.", "The crystal's relaxation moved far from the starting structure."]}, "run_times": {"this_property": ["HSE06 single point (44 atoms, 6 k-points, spin-polarised): 56 s on 16 vCPUs (AMD EPYC).", "HSE06 DFPT permittivity and Born charges with their ground state (44 atoms, 6 k-points, spin-polarised): 23 min on 32 vCPUs (AMD EPYC).", "Together these used 12 vCPU-hours."]}}